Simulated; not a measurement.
{"formula": "Ba2ZnSb2", "space_group": "Ibam", "property": "point defect", "of": {"defect": "interstitial H"}, "method": {"name": "DD-RSH-CAM supercell at one k-point, with the atoms held where r²SCAN+rVV10 left them after a search in PBEsol, and corrected for its size", "program": "VASP 6.6.1, with our DFT code for the band gap and the permittivities, and pydefect 0.10.1 for the correction", "known_error": "Hydrogen's levels were 0.13 eV from measured ones on average in eight semiconductors."}, "notes": ["Charges from +1 to −1 were calculated, in a supercell of 50 atoms whose images lie 13.1 Å apart. There, at one mean-value k-point, away from Γ, VASP relaxed ten defect structures with PBEsol, and then, with r²SCAN+rVV10, the best at each charge that the defect held. A relaxation stops, often at its first step in the second functional, once it is predicted to gain under 4 meV more in the first or 8 meV in the second, and that gain is counted. One that runs out of steps may have up to 50 meV left. The size correction (after Kumagai and Oba) uses a static permittivity of 16 to 23 by axis.", "Only its likeliest places were calculated, so a lower one may have been missed. Only the nearest neighbours are listed, so longer bonds may be left out.", "The remaining notes are on the crystal's structure and ground state.", "Without spin–orbit coupling, a narrow gap in r²SCAN+rVV10 of a compound of Sb, Te, Hg or Tl can be too wide as well as too narrow.", "With spin–orbit coupling a gap in r²SCAN+rVV10 is usually too narrow, so it needn't be nearer the real one than the gap without."], "caution": "Some of these results are doubtful; see the notes after them.", "values": {"host_band_gap_eV": 0.87, "stable_charges": null, "transition_levels": [{"charges": "+1/-1", "above_valence_band_eV": null, "below_conduction_band_eV": null}]}, "structure": {"cell": {"a": 7.197, "b": 14.161, "c": 6.966}, "sites": [["Ba", "8j", 0.2038, 0.3632, 0], ["Zn", "4a", 0, 0, 0.25], ["Sb", "8j", 0.2054, 0.1104, 0]], "relaxed_in": "r²SCAN+rVV10", "starting_structure": "a measured one from the Crystallography Open Database"}, "ground_state": {"method": "r²SCAN+rVV10", "program": "our DFT code", "energy_above_hull_meV_per_atom": 0, "magnetic_order": "none"}, "notes_on_the_results": {"notes": ["VASP then ran DD-RSH-CAM on three of the defect's structures and on the perfect cell, with the atoms held. Those are the states that were stable in r²SCAN or might become so, and the hybrid hasn't tested any other charge. The valence-band top is the perfect cell's highest level, moved by r²SCAN's step from its k-point to the true top, and the gap of 0.9 eV is DD-RSH-CAM's by our DFT code. These values leave out spin–orbit coupling, which narrows the ground state's gap by 0.20 eV. DD-RSH-CAM's share of exact exchange falls from 100% at short range to 10% at long range, which is the inverse of the crystal's electronic permittivity, and is half way between at 0.4 Å.", "As the Fermi level rises through the gap, the defect's charge seems to go from +1 to −1. (+1/−1) isn't settled: at a charge of 0, its electron might trap itself in so polar a crystal, and no distortion that would trap it was calculated. Whatever that state's energy, the charges +1 and −1 cross 0.53 eV above the valence-band top and 0.34 eV below the conduction-band bottom, so the donor level is at least that deep. The charge of −1 may not be stable at all, since the state at a charge of 0 may lie lower.", "Counting from the valence-band top, the study from r²SCAN+rVV10's energies, in HSE06's gap of 0.8 eV, has (+1/−1) at 0.29 eV. That puts (+1/−1) 0.51 eV below HSE06's conduction-band bottom.", "At a charge of +1, it has 1 Sb at 1.76 Å. At a charge of −1, it has 4 Ba at 2.71 Å.", "These further numbers aren't settled. By DD-RSH-CAM's own states, at +1, 0 and −1, (+1/0) lies 0.09 eV inside the conduction band."]}, "run_times": {"this_property": ["Our DFT code, r²SCAN DFPT permittivity and Born charges with their ground state (10 atoms, 128 k-points, further k-points of its own for the field's response): 93 s on 16 vCPUs (AMD EPYC).", "Our DFT code, RPA@r²SCAN dielectric matrix at one q-point with its ground state (10 atoms, 4 k-points, 1,481 empty bands, 150 eV screening cutoff): 42 s on 16 vCPUs (AMD EPYC).", "Our DFT code, DD-RSH-CAM single point (10 atoms, 48 k-points): 2.7 min on 16 vCPUs (AMD EPYC).", "Our DFT code, DD-RSH-CAM's screened stand-in single point with band energies (10 atoms, 48 k-points, bands at 2 k-points): 3.1 min on 16 vCPUs (AMD EPYC).", "Our DFT code, r²SCAN single point, 2 runs (10 atoms): 12 s (32 k-points) and 15 s (128 k-points) on 4 vCPUs (AMD EPYC).", "Our DFT code, r²SCAN single point with band energies (10 atoms, 72 k-points, bands at 80 k-points): 10 s on 16 vCPUs (AMD EPYC).", "Our DFT code, r²SCAN single point with band energies, 2 runs (10 atoms): 9 s (48 k-points, bands at 4 k-points) and 18 s (72 k-points, bands at 22 k-points) on 4 vCPUs.", "Our DFT code, HSE06 single point with band energies (10 atoms, 48 k-points, bands at 2 k-points): 3.6 min on 16 vCPUs (AMD EPYC).", "Our DFT code, r²SCAN DFPT Γ-point phonons, permittivity and Born charges with their ground state (10 atoms, 128 k-points, further k-points of its own for the field's response): 8.3 min on 4 vCPUs (Intel Xeon 6975P-C).", "pydefect, finite-size charge corrections, 12 runs: 3 to 4 s each on 4 vCPUs, summing to 40 s.", "Its runs, timed or not, include those on the perfect crystal, and the semilocal search for the defect's structures."]}}